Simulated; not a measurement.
{"formula": "Au4Sn", "space_group": "C2/m", "property": "relaxed structure and formation energy", "method": {"name": "r²SCAN", "program": "dft", "known_error": "On alloys and other crystals with few anions or none in our tests, it missed measured formation enthalpies by 0.05 eV per atom and volumes by 1.5% on average. Its competing phases and elements may have used any of our builds. Put on one zero, their energies agreed within 0.13 meV per atom in nine of ten, but about one magnetic run in fifty ended in another state."}, "notes": ["The values with spin–orbit coupling rest on a further run, with no atom moved. All the others leave it out.", "The hull is built from a list of measured and predicted phases of these elements, in the same method. Most of those were relaxed by a learned potential and then loosely by DFT, which in a few left the potential's cell as it was.", "In our tests the cohesive energies of 22 transition metals missed by 0.4 eV per atom on average, and a compound carries its elements' errors in proportion.", "The states at the Fermi level are averaged over about 0.1 eV.", "A label such as Au1 counts that element's sites, in the structure's order.", "The formation energy is relative to fcc Au and grey Sn.", "r²SCAN puts grey tin, the reference for Sn, about 0.1 eV per atom too far below white tin, the metal (against the real difference in Mehl et al., arXiv:2010.07168). So a metal's formation energy can be about 0.1 eV too high for each Sn atom, as our fit to measured intermetallics also finds, with a wide scatter. That changes its energy above the hull only where elemental Sn is a competing phase."], "values": {"formation_energy_eV_per_atom": 0.005, "energy_above_hull_meV_per_atom": 57, "cohesive_energy_eV_per_atom": 3.39, "band_gap_eV": 0.0, "states_at_fermi_level_per_eV_per_atom": 0.28, "unenhanced_sommerfeld_coefficient_mJ_per_K2_per_mol_of_atoms": 0.66, "density_g_per_cm3": 16.11, "volume_Å3_per_atom": 18.69, "magnetic_order": "none", "formation_energy_with_spin_orbit_eV_per_atom": 0.012, "band_gap_with_spin_orbit_eV": 0.0, "states_at_fermi_level_with_spin_orbit_per_eV_per_atom": 0.28, "dimensions_of_bonding": 3, "is_polar": false, "nearest_neighbours_Å": {"Au–Sn": 2.9, "Au–Au": 2.91}, "neighbours": {"Au1": "3 Sn (1 at 2.90 and 2 at 3.00 Å) and 9 Au at 2.91 to 3.22 Å [cuboctahedron]", "Au2": "9 Au at 2.91 to 3.22 Å and 3 Sn (2 at 2.98 and 1 at 3.08 Å) [cuboctahedron]", "Sn": "12 Au at 2.90 to 3.08 Å [cuboctahedron]"}, "lowest_mixture_of_other_formulas": [{"formula": "Au", "share_of_atoms": 0.6}, {"formula": "AuSn", "space_group": "P6_3/mmc", "share_of_atoms": 0.4, "formation_energy_eV_per_atom": -0.13, "structure_is_from": "the Materials Project"}], "energy_above_that_mixture_meV_per_atom": 57}, "structure": {"cell": {"a": 9.415, "b": 4.043, "c": 6.628, "beta": 132.2}, "sites": [["Au", "4i", 0.1949, 0, 0.7998], ["Au", "4i", 0.3932, 0, 0.5865], ["Sn", "2a", 0, 0, 0]], "relaxed_in": "r²SCAN", "before_relaxation": {"source": "a calculated one from the Alexandria database", "space_group": "C2/m", "cell": {"a": 9.759, "b": 4.023, "c": 6.878, "beta": 134.51}, "sites": [["Au", "4i", 0.1921, 0, 0.7994], ["Au", "4i", 0.3927, 0, 0.5853], ["Sn", "2a", 0, 0, 0]]}}, "notes_on_the_results": {"notes": ["DFT reaches this structure both by itself and after a learned potential has taken the relaxation's first steps. No distortion of lower symmetry was looked for, except any that an order of spins or orbitals brings, so the crystal may be unstable against one.", "No other structure of this formula was found to lie lower.", "No lower state came from starting with parallel or opposed spins."]}, "run_times": {"relaxation_and_ground_state": ["The learned potential PET-MAD, first guess at the structure, which DFT may not use (5 atoms): 10 s on 4 vCPUs (Intel Xeon).", "r²SCAN single point, 7 runs (5 atoms): from 7 s (96 k-points, spin-polarised) to 21 s (1,008 k-points) on 4 vCPUs (AMD EPYC), summing to 86 s.", "r²SCAN single point, 4 runs (10 atoms, 180 k-points, spin-polarised, light settings): 9 to 14 s each on 16 vCPUs (AMD EPYC), summing to 44 s.", "r²SCAN relaxation, 2 runs (5 atoms, 384 k-points): 18 s (12 steps) and 21 s (16 steps) on 16 vCPUs (AMD EPYC).", "r²SCAN relaxation (5 atoms, 160 k-points, 6 steps): 12 s on 4 vCPUs (AMD EPYC).", "r²SCAN single point with band energies (5 atoms, 500 k-points, bands at 641 k-points): 10 s on 16 vCPUs (AMD EPYC).", "r²SCAN single point with density of states (5 atoms, 240 k-points, 1,920-point k-mesh for the density of states): 9 s on 16 vCPUs (AMD EPYC).", "r²SCAN+SOC single point with density of states (5 atoms, 240 k-points, 1,920-point k-mesh for the density of states): 26 s on 16 vCPUs (AMD EPYC).", "Together these used 41 vCPU-minutes."]}}